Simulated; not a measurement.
{"film": "amorphous In–Ga–Zn oxide (In:Ga:Zn = 1:3:6)", "defect": "one H in an oxygen vacancy", "method": "Plane-wave PAW DFT in VASP 6.6.1, with the potentials In_d, Ga_d_GW, Zn, O and H, at 450 eV, in a periodic amorphous cell of about 72 metal atoms, made self-consistent at the one k-point (¼, ¼, ¼). Each run begins with a rough one in PBEsol, which in a charged cell gives a BRMIX warning, as it starts from neutral atoms. Every run is a single point at a structure that r²SCAN relaxed in our DFT code, in a cell that a learned potential had quenched. A defect's structure is a minimum from a search about one site. It needn't be the lowest there, nor its charge the stable one. The cell has one defect for about 100 O, and a uniform background cancels any charge. Its O are matched to the perfect film's by the least movement, which also names any vacant site, and a distance from the defect is from the nearest of that site and its H. r²SCAN and LAK are meta-GGAs, and HSE06 is a screened hybrid. A shift is a core electron's binding energy, as XPS sees it, less its element's mean in the perfect cell. An initial-state shift has no hole, and is that of the depth of r²SCAN's 1s level, for the metals too. A shift with the hole comes from the cost in total energy of taking an electron from one atom's O 1s, In 3d, Ga 2p or Zn 2p shell and out of the cell, while the valence electrons relax, without spin, and the atoms and the other core electrons are held. That cost less the 1s level's depth is set against its mean over eight O, or two atoms of that metal, drawn at random from the perfect cell, and the difference is added to the initial-state shift. A defect's cell is aligned with the perfect one on the levels of the half of the atoms that lie furthest from the defect. The atoms described are any hydroxyl's O, the nearest metal to any H on metal and, where electrons are trapped, the nearby metal or pair of metals whose spheres gain most s electrons in r²SCAN. Beside an H, those must also match the metals that hold the electrons in our DFT code. If that leaves no O or no metal, the most changed one is added, which is that within 4 Å whose 1s level the defect moves most, up or down. In, Ga and Zn count as bonded to O within 2.65, 2.35 and 2.5 Å, and to H within 2.45, 2.2 and 2.25, and H to O within 1.3.", "film's_making": "The film is modelled by 8 cubic, periodic and stoichiometric cells of 154 atoms, with no surface and no hydrogen of their own. A learned potential cooled each from a melt, at 10 K/ps from 1,900 to 700 K, at no pressure. r²SCAN relaxed the cells to zero pressure, though a cube keeps a shear stress of about 1 GPa, and aged them: it put a vacancy (neutral, and +2) or a proton at each O, or a hydride beside each metal atom, relaxed, undid that and relaxed again, and kept any form that was over 0.04 eV lower with no O–O or metal–metal bond. A wider search can still find lower ones. A sputtered or ALD film isn't made so, and its structure may differ.", "known_errors": "An initial-state shift can have the wrong sign beside a defect: in our first 450 or so defects, r²SCAN's hole added 0.4 to 1.0 eV at a hydroxyl, and took 0.3 to 1.0 eV from a metal with trapped electrons, 0.2 ± 0.1 from a hydride's metal and 0.1 ± 0.2 from an O beside a vacancy. Beside a charged defect that was alone, with no free carriers, the shifts would be roughly 0.2 eV higher for each positive charge and lower for each negative one, which can be 100% of them, and that isn't added. The few drawn atoms leave the zero of the shifts with a hole unsure by about 0.04 eV, or 8% of a shift of 0.5 eV. In five defects' cells, a cutoff of 600 eV or four k-points moved r²SCAN's shifts by at most 0.01 eV, or 2% of their mean size. Between gases, such shifts were within about 5% of those of PySCF with all electrons, though each metal had only two or three gases. No larger cell was tried, and no second code has repeated a film.", "lab_check": "Against hydroxyls' measured O 1s shifts in eight crystalline hydroxides and oxyhydroxides, r²SCAN's were 14% (0.16 eV) off on average, mostly too small, which passes our bar of 25%. LAK's and HSE06's were 12% off. In amorphous InGaZnO₄, ZnGa₂O₄ and ZnAl₂O₄, seven separations of O 1s from a metal's line, less the same in that metal's own oxide, were 92% (0.23 eV) off in r²SCAN, which misses that bar, though the sources themselves scatter by 0.1 to 0.3 eV. The shifts of metal–metal bonds in GaSe and InSe had the right sign and were 33% too small, but are too few for a test. No shift at a vacancy or a hydride was checked.", "series": "XPS shifts: single H atoms in oxygen vacancies in amorphous In–Ga–Zn oxide (In:Ga:Zn = 1:3:6)", "cell": {"name": "cell 4, site 91", "atoms_with_no_defect": "In7 Ga21 Zn42 O84", "side_Å": 12.47, "film's_density_g/cm³": 5.44}, "charge": "−1", "hydrogen_is": "H on metal", "metals_about_the_vacant_site_in_the_perfect_film": "In2GaZn", "atoms_within_4_Å_of_the_defect_or_described_below,_by_their_numbers_in_this_cell,_xyz_in_Å": "the vacant site: 0.36 0.22 -0.90; H 153: 0.00 0.00 0.00; In 3: -1.56 0.51 -0.64; Zn 56: 1.13 -1.53 -0.30; O 89: 1.78 -1.05 -2.03; O 81: -0.89 0.63 -2.71; O 133: -0.53 -2.34 0.17; O 101: 1.24 1.28 1.64; Ga 26: 0.53 -0.37 -3.36; In 4: 1.50 2.39 -0.19; O 105: -0.63 2.59 -0.26; O 132: 2.11 2.05 -2.51; Zn 59: 3.20 0.42 -2.04; O 102: -2.35 -0.54 2.07; O 109: 3.36 1.16 -0.21; O 144: -2.65 -1.27 -1.52; In 6: 2.94 0.00 1.57; In 5: -1.01 -2.19 2.30; O 78: 2.67 -1.89 0.76; Zn 50: -1.27 -2.71 -1.70; Zn 57: -1.25 0.71 3.14; O 97: -0.23 -2.13 -3.40; O 114: -3.34 1.49 -0.59; Ga 13: -1.57 2.03 -3.70; In 2: 2.57 -0.37 -4.96", "about_this_form": ["This form is a minimum in r²SCAN, but not in HSE06. Relaxing it in HSE06 in our DFT code led to another structure, with a move of 0.6 Å. All values here, HSE06's included, are at r²SCAN's structure.", "A wider search in r²SCAN has since found a lower form at this site and charge.", "Its H is bonded as at charge +1, and metals nearby trap the two further electrons. Except in Ga-rich films with no In, such forms nearly always lie over their site's form at +1 in HSE06, even with the Fermi level at the conduction edge.", "The film doesn't go back once this defect is undone, so its changes include a lasting rearrangement."], "atoms": [{"line": "O 1s of atom 89", "is": "the most changed O within 4 Å", "neighbours_(and_how_many_O_each_metal_has)": "Zn at 1.92 Å (3 O), Ga at 1.95 Å (3 O), Zn at 2.03 Å (4 O), In at 2.33 Å (6 O)", "from_the_defect_Å": 2.22, "in_the_perfect_film": "Zn at 1.93 Å (4 O), Zn at 1.99 Å (4 O), Ga at 2.06 Å (5 O), In at 2.12 Å (6 O)", "moved_from_there_Å": 0.38, "initial-state_shift_in_r²SCAN_eV": -0.07, "of_which_the_change_from_the_perfect_film_eV": 0.49, "shift_with_the_hole_eV": {"r²SCAN": -0.34, "LAK": -0.37, "HSE06": -0.39}}, {"line": "In 3d of atom 3", "is": "the nearest metal to an H on metal", "neighbours": "O at 2.03, 2.17, 2.26 and 2.32 Å; H at 1.76 Å; nearest metal Zn at 3.38 Å", "from_the_defect_Å": 1.76, "in_the_perfect_film": "O at 2.03, 2.08, 2.19, 2.46, 2.48 and 2.50 Å; nearest metal Ga at 3.16 Å", "moved_from_there_Å": 0.26, "initial-state_shift_in_r²SCAN_eV": 0.28, "of_which_the_change_from_the_perfect_film_eV": -0.17, "shift_with_the_hole_eV": {"r²SCAN": 0.12, "LAK": 0.1, "HSE06": 0.11}}, {"line": "Ga 2p of atom 26", "is": "a metal with a share of the trapped electrons", "neighbours": "O at 1.86, 1.91 and 1.95 Å; nearest metal In at 2.60 Å", "from_the_defect_Å": 2.54, "in_the_perfect_film": "O at 1.82, 1.92, 1.94, 1.95 and 2.06 Å; nearest metal Zn at 2.87 Å", "moved_from_there_Å": 0.6, "s_electrons_gained_in_r²SCAN": 0.16, "initial-state_shift_in_r²SCAN_eV": -0.03, "of_which_the_change_from_the_perfect_film_eV": 0.38, "shift_with_the_hole_eV": {"r²SCAN": -0.53, "LAK": -0.59, "HSE06": -0.56}}, {"line": "In 3d of atom 2", "is": "a metal with a share of the trapped electrons", "neighbours": "O at 2.05, 2.15, 2.21 and 2.24 Å; nearest metal Ga at 2.60 Å", "from_the_defect_Å": 4.67, "in_the_perfect_film": "O at 2.05, 2.09, 2.09, 2.22 and 2.31 Å; nearest metal Zn at 3.12 Å", "moved_from_there_Å": 0.25, "s_electrons_gained_in_r²SCAN": 0.09, "initial-state_shift_in_r²SCAN_eV": -0.06, "of_which_the_change_from_the_perfect_film_eV": -0.03, "shift_with_the_hole_eV": {"r²SCAN": -0.38, "LAK": -0.45, "HSE06": -0.45}}], "other_atoms_within_4_Å": {"columns": "the atom (and its neighbours), its distance from the defect in Å, its initial-state shift in r²SCAN, and the change in that from the perfect film, in eV", "rows": ["Zn 56 (3 O and 1 H, was 4 O) 1.93 0.28 0.59", "O 81 (InGa2, was InGa2Zn) 2.24 0.11 0.22", "O 133 (InGaZn2) 2.41 -0.24 0.13", "O 101 (In2Zn) 2.43 -0.61 -0.27", "In 4 (6 O) 2.55 0.05 0.37", "O 105 (In2GaZn) 2.65 -0.37 0.15", "O 132 (InGaZn2, was InGaZn) 3.00 -0.65 0.04", "Zn 59 (4 O) 3.07 -0.24 -0.18", "O 102 (InGaZn, was In2GaZn) 3.18 0.35 -0.32", "O 109 (In2Zn2) 3.22 0.10 -0.20", "O 144 (InZn3) 3.31 -0.08 0.10", "In 6 (5 O) 3.33 -0.36 -0.31", "In 5 (5 O) 3.33 -0.01 0.04", "O 78 (InZn2) 3.36 -0.52 -0.08", "Zn 50 (4 O, was 6 O) 3.44 -0.08 0.14", "Zn 57 (4 O) 3.45 0.42 0.19", "O 97 (InGaZn2) 3.48 -0.06 0.10", "O 114 (InGaZn) 3.71 -0.25 0.05", "Ga 13 (4 O) 3.85 -0.13 0.31"]}, "initial-state_shifts_in_r²SCAN_of_the_cell's_83_O": {"mean_change_from_the_perfect_film_of_the_12_within_4_Å_eV": 0.03, "greatest_eV": {"here": 0.72, "at_the_same_sites_in_the_perfect_film": 0.88}, "number_over_+0.8_eV": {"here": 0, "at_the_same_sites_in_the_perfect_film": 1}}, "rough_addition_to_the_shifts_beside_the_defect_if_it_were_alone,_with_no_background_or_free_carriers,_as_a_point_charge_in_the_film's_calculated_static_permittivity_eV": -0.23, "mean_seconds_for_one_hole_on_16_vCPUs,_with_the_last_two_starting_from_r²SCAN's_orbitals": {"the start in PBEsol": 316, "r²SCAN": 419, "LAK": 542, "HSE06": 3325}, "run_times": ["r²SCAN ground state, with core levels and field gradients, in VASP, 2 runs (154 atoms): 466 to 477 s each on 16 vCPUs (AMD EPYC, Intel Xeon).", "single points with a core hole in r²SCAN, then LAK, then HSE06, in VASP, 4 runs (154 atoms): 2,504 to 6,440 s each on 16 vCPUs (Intel Xeon).", "LAK ground state, with core levels and field gradients, in VASP (154 atoms): 558 s on 16 vCPUs (Intel Xeon).", "HSE06 ground state, with core levels and field gradients, in VASP (154 atoms): 3,680 s on 16 vCPUs (AMD EPYC)."]}